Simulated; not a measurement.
{"material": "La₂Ni₃ on InAlP₂(110)", "family": "metallic compounds on III–V and II–VI semiconductors", "design": {"semiconductor": "InAlP2", "face": "(110)", "contact": "La2Ni3"}, "name": "La₂Ni₃ on InAlP₂(110)", "semiconductor": "InAlP2", "semiconductor_face": "(110)", "contact": "La2Ni3", "contact_structure": "relaxed from COD 1540869", "contact_space_group": "Cmce", "spin": "none, so any magnetic order is left out", "terminating_element": null, "segregated_element": null, "method": "Periodic cells of alternating semiconductor and contact, each with two interfaces and its own orientation of the contact, which takes the strain. The learned potential PET-MAD chose each cell's endings and arrangement. Our DFT code then relaxed all but the semiconductor's middle in r²SCAN (PAW, 480 eV). A barrier joins r²SCAN's Fermi level to the bulk's HSE06 band edges through the electrostatic potential in that middle, with spin–orbit coupling in the valence edge. It and the interface energy are means of the cell's two interfaces. The interface energy is against the bulk semiconductor and the strained contact, whose strain energy is the learned potential's, at the chemical potentials given, which are in the middle of any range that is left free, and against the pure element for any added atoms. That with no reservoir has each cell at the potentials that favour it least, of those that the two crystals allow with the difference between the two mixed elements held as given. A relaxation has settled once its forces are under 0.12 eV/Å and the next step promises under 0.03 eV, or once they are under 0.35 eV/Å and two steps have gained under 0.03 eV.", "check_against_measurements": {"summary": "This method failed its comparison with measurements on such contacts. Against 47 published barriers of cleanly laid contacts on III–V crystals, nearly all pure metals and two on an antimony-covered face, it was 0.30 eV off (root mean square), and 0.19 eV too low on average. The difference between two contacts on one crystal was 0.22 eV off, which is worse than the 0.17 eV of predicting none, though the difference between two semiconductors under one metal did beat that. These compounds, the ordered alloys and interface energies are unchecked. So these values are this method's, and aren't known to be a real contact's.", "properties": {}}, "notes": ["every interface is clean and at 0 K; the search lets the outer 3 to 4 Å of each crystal mix, which for a reactive metal can take up most or all of the contact, as that may be only 11 Å thick", "the search is short and can miss the lowest arrangement, and the barriers have no image lowering or band bending", "the k-mesh is shifted to leave out the zone's centre, so states at a band's very edge aren't sampled; a negative barrier means that the Fermi level lies in the band, and its size is rough", "VASP supplied the band edges' small steps from the k-mesh to the true extrema, and the spin–orbit shift", "the two mixed elements' chemical potentials differ as the energies of formation of InP and AlP do, or as nearly as the contact allows", "InAlP₂ is an ordered crystal, which stands for the alloy with equal parts"], "caution": "Some of these results are doubtful; see the notes after them.", "electron_barrier_eV": 0.78, "hole_barrier_eV": 1.45, "hse06_band_gap_eV": 2.23, "interface_energy_J_per_m2": -2.23, "interface_energy_with_no_reservoir_J_per_m2": -1.73, "values_are": "means over the cells", "cells_without_a_result": 0, "barrier_standard_error_eV": 0.14, "barrier_standard_error_is": "from the 0.14 eV by which such a contact's cells usually scatter", "chemical_potentials_against_the_elements_eV": {"In": -0.36, "Al": -1.1, "P": -0.36, "La": -0.34, "Ni": -0.23}, "cells": [{"contact_face": "(110)", "contact_strains_percent": [5.0, 1.2], "area_angstrom2": 45.7, "formula": "Al12In13La12Ni15P31", "electron_barrier_eV": 0.78, "hole_barrier_eV": 1.45, "interface_energy_J_per_m2": -2.23, "rough_electron_barriers_at_the_semiconductors_upper_and_lower_faces_from_the_field_in_its_middle_eV": [0.92, 0.64], "k_mesh": [6, 4, 1], "largest_force_eV_per_angstrom": 0.073, "relaxation_settled": true, "thickest_mixed_layer_angstrom": 2.6, "contact_atoms": 27, "contact_atoms_over_3.6_angstrom_from_the_semiconductors": 8, "structure_from_the_learned_potential": {"lattice_angstrom": [[0.0, 5.692, 0.0], [-8.024, 0.0, 0.0], [1.408, 1.151, 39.657]], "species": ["La", "Ni", "P", "Ni", "P", "P", "La", "La", "Ni", "In", "P", "In", "P", "P", "P", "Al", "Al", "In", "In", "P", "P", "Al", "P", "Al", "P", "In", "In", "P", "P", "Al", "P", "Al", "P", "In", "In", "P", "P", "Al", "P", "Al", "P", "In", "In", "P", "P", "Al", "P", "Al", "P", "P", "P", "In", "In", "Al", "Al", "P", "P", "In", "P", "La", "La", "P", "Ni", "Ni", "P", "P", "La", "Ni", "La", "Ni", "Ni", "La", "Ni", "Ni", "La", "Ni", "La", "Ni", "Ni", "La", "Ni", "La", "Ni"], "cartesian_positions_angstrom": [[-0.243, 1.48, -16.729], [-1.657, 4.219, -16.628], [-3.707, 5.471, -16.375], [-7.312, 4.17, -16.008], [-6.203, 2.59, -14.854], [-2.011, 2.723, -14.854], [-5.895, 5.486, -14.224], [-1.995, 5.574, -14.006], [-0.083, 2.956, -13.81], [-6.038, 2.79, -12.099], [-7.937, 4.589, -12.079], [-1.938, 2.86, -12.011], [-3.997, 4.406, -12.021], [-6.009, 1.291, -10.068], [-1.999, 1.263, -10.061], [-4.018, 5.656, -10.028], [-8.007, 5.659, -9.993], [-2.011, 2.838, -8.022], [-6.005, 2.842, -8.023], [-8.019, 4.378, -8.01], [-4.006, 4.397, -8.022], [-4.012, 0.0, -6.018], [-6.018, 1.294, -6.018], [-8.024, 0.0, -6.018], [-2.006, 1.294, -6.018], [-6.018, 2.846, -4.012], [-2.006, 2.846, -4.012], [-4.012, 4.398, -4.012], [-8.024, 4.398, -4.012], [-4.012, 0.0, -2.006], [-6.018, 1.294, -2.006], [-8.024, 0.0, -2.006], [-2.006, 1.294, -2.006], [-6.018, 2.846, 0.0], [-2.006, 2.846, 0.0], [-4.012, 4.398, 0.0], [-8.024, 4.398, 0.0], [-4.012, 0.0, 2.006], [-6.018, 1.294, 2.006], [-8.024, 0.0, 2.006], [-2.006, 1.294, 2.006], [-6.018, 2.846, 4.012], [-2.006, 2.846, 4.012], [-4.012, 4.398, 4.012], [-8.024, 4.398, 4.012], [-4.012, 0.0, 6.018], [-6.018, 1.294, 6.018], [-8.024, 0.0, 6.018], [-2.006, 1.294, 6.018], [-0.029, 4.336, 7.915], [-3.987, 4.381, 8.042], [-6.007, 2.866, 7.996], [-2.004, 2.724, 8.171], [-7.923, 5.611, 9.858], [-4.009, 5.703, 10.013], [-6.045, 1.46, 10.125], [-1.936, 1.189, 10.283], [-6.798, 3.639, 11.538], [-4.428, 4.79, 12.179], [-3.754, 1.939, 12.734], [-8.124, 0.556, 13.032], [-1.143, 3.388, 13.193], [-2.674, 4.832, 13.539], [-7.226, 3.062, 14.072], [-2.319, 0.611, 15.199], [-6.206, 1.565, 15.208], [-5.064, 4.554, 15.179], [-4.117, 1.864, 15.97], [-1.413, 3.471, 16.164], [-0.138, 0.981, 16.23], [-6.214, 2.277, 17.265], [-2.948, 0.702, 18.046], [-4.149, 3.506, 17.916], [-0.194, 2.422, 18.593], [-6.828, 5.082, 18.365], [-2.177, 3.685, 19.324], [-5.33, 2.349, 20.064], [-4.214, 4.952, 20.043], [-0.113, 3.818, 20.619], [-1.166, 0.807, 20.646], [-6.32, 5.346, 21.328], [-2.801, 3.775, 22.724], [-4.218, 6.289, 22.1]]}, "structure_relaxed_in_r2scan": {"lattice_angstrom": [[0.0, 5.692, 0.0], [-8.024, 0.0, 0.0], [1.409, 1.259, 39.716]], "species": ["La", "Ni", "P", "Ni", "P", "P", "La", "La", "Ni", "In", "P", "In", "P", "P", "P", "Al", "Al", "In", "In", "P", "P", "Al", "P", "Al", "P", "In", "In", "P", "P", "Al", "P", "Al", "P", "In", "In", "P", "P", "Al", "P", "Al", "P", "In", "In", "P", "P", "Al", "P", "Al", "P", "P", "P", "In", "In", "Al", "Al", "P", "P", "In", "P", "La", "La", "P", "Ni", "Ni", "P", "P", "La", "Ni", "La", "Ni", "Ni", "La", "Ni", "Ni", "La", "Ni", "La", "Ni", "Ni", "La", "Ni", "La", "Ni"], "cartesian_positions_angstrom": [[-0.204, 1.546, -16.732], [-1.643, 4.258, -16.65], [-3.731, 5.434, -16.43], [-7.377, 4.15, -15.979], [-6.18, 2.572, -14.818], [-2.008, 2.693, -14.851], [-5.893, 5.456, -14.274], [-1.994, 5.555, -14.075], [-0.077, 2.948, -13.783], [-6.05, 2.796, -12.081], [-7.947, 4.603, -12.096], [-1.936, 2.864, -12.004], [-3.998, 4.416, -12.028], [-6.009, 1.285, -10.051], [-2.001, 1.266, -10.046], [-4.016, 5.654, -10.032], [-8.007, 5.66, -10.019], [-2.009, 2.841, -8.036], [-6.008, 2.845, -8.037], [-8.021, 4.385, -8.011], [-4.008, 4.398, -8.011], [-4.012, 0.0, -6.018], [-6.018, 1.294, -6.018], [-8.024, 0.0, -6.018], [-2.006, 1.294, -6.018], [-6.018, 2.846, -4.012], [-2.006, 2.846, -4.012], [-4.012, 4.398, -4.012], [-8.024, 4.398, -4.012], [-4.012, 0.0, -2.006], [-6.018, 1.294, -2.006], [-8.024, 0.0, -2.006], [-2.006, 1.294, -2.006], [-6.018, 2.846, 0.0], [-2.006, 2.846, 0.0], [-4.012, 4.398, 0.0], [-8.024, 4.398, 0.0], [-4.012, 0.0, 2.006], [-6.018, 1.294, 2.006], [-8.024, 0.0, 2.006], [-2.006, 1.294, 2.006], [-6.018, 2.846, 4.012], [-2.006, 2.846, 4.012], [-4.012, 4.398, 4.012], [-8.024, 4.398, 4.012], [-4.012, 0.0, 6.018], [-6.018, 1.294, 6.018], [-8.024, 0.0, 6.018], [-2.006, 1.294, 6.018], [-0.026, 4.319, 7.901], [-3.981, 4.37, 8.029], [-6.003, 2.855, 8.006], [-2.004, 2.716, 8.186], [-7.906, 5.604, 9.834], [-4.018, 5.676, 10.016], [-6.038, 1.45, 10.121], [-1.937, 1.168, 10.268], [-6.786, 3.64, 11.526], [-4.476, 4.834, 12.19], [-3.784, 1.97, 12.715], [-8.162, 0.559, 13.0], [-1.174, 3.415, 13.186], [-2.71, 4.846, 13.539], [-7.24, 3.008, 14.02], [-2.352, 0.604, 15.184], [-6.216, 1.551, 15.212], [-5.072, 4.542, 15.172], [-4.101, 1.893, 15.933], [-1.394, 3.493, 16.176], [-0.177, 1.007, 16.226], [-6.19, 2.258, 17.281], [-2.91, 0.71, 18.024], [-4.131, 3.536, 17.931], [-0.186, 2.443, 18.591], [-6.803, 5.089, 18.43], [-2.192, 3.662, 19.352], [-5.3, 2.392, 20.086], [-4.205, 4.959, 20.048], [-0.153, 3.818, 20.616], [-1.158, 0.809, 20.699], [-6.301, 5.38, 21.356], [-2.754, 3.812, 22.845], [-4.232, 6.294, 22.13]]}}], "notes_on_the_results": {"notes": ["in cell 1 the two interfaces together are rich in the semiconductor's anions, as the search could choose among a face's endings and add atoms; a real contact with fewer to draw on could have another barrier", "in its cell the two crystals have mixed, so the interface isn't abrupt: the barrier there is that of the mixed layer found, and not of the contact's own crystal and face, and the interface energy includes the heat of that reaction, as far as this thin cell and short search let it go", "the search could add or remove atoms at the chemical potentials given, as if from a reservoir, and the interface energy includes what that gained; had the two crystals been their only source, with pure elements left over or the alloy's proportions shifted, the same cells would give −1.73 J/m², or less if those elements reacted in turn"]}, "run_times": ["structure search with the learned potential PET-MAD, 2 runs (83 to 169 atoms): 481 to 875 s each on 16 vCPUs (AMD EPYC).", "r²SCAN relaxation in our DFT code (83 atoms): 70 s on 16 vCPUs (AMD EPYC).", "r²SCAN single point in our DFT code (83 atoms): 519 s on 16 vCPUs (AMD EPYC)."]}